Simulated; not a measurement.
{"kind": "a ferroelectric domain wall's energy and its barrier to moving", "material": "MgSe", "phase": "wurtzite (P6₃mc), whose non-polar parent has flat hexagonal layers. That phase is assumed, and needn't be the stable one, nor switch in practice", "condition": "on its own relaxed lattice", "wall": "180° wall on (31-40), an IDB* with a kink every 3½ cells, whose step moves those kinks", "method": "Plane-wave PAW DFT at 0 K, with no applied field and no zero-point energy, in our DFT code, whose builds are named with the runs below. The main method is r²SCAN+rVV10, on whose forces the structures were relaxed. The periodic cell has 140 sites and two walls, and is 35 Å long. Its first two vectors are the single domain's, and its third was free. The two domains were joined at a plane and relaxed, from 3 starts. The learned potential PET-MAD then relaxed 15 shaken or shifted copies of one wall, and DFT tried 1 of the other forms that it found. The step is a climbing elastic band of 7 images, on which one wall moves by 1.01 Å to its next like place, everywhere at once. PET-MAD relaxed 4 starting paths, and DFT 1 of them, with steps that the potential proposed. All that was done again in r²SCAN and PBEsol, each from its own relaxed crystal. The values in LDA and HSE06 are single points on the main method's structures, stretched to each one's own lattice, which tend to agree better than separate relaxations would. Our DFT code's energies are on a 3×2×1 k-mesh through Γ, where the relaxations had it shifted, at a cutoff of 450 eV (300 in HSE06). Its search for lower electronic states was on for each of those points, which were closed shells, without spin. A real wall moves far more easily, by small nuclei and with the help of heat.", "numerical_checks": "In a few early wurtzites and PbTiO₃, VASP's wall energies and barriers on the same structures lay within 3% of these. In 19 walls a search three times as wide changed no energy by over 0.1%, and lowered no barrier by over 3.4 mJ/m² (7%). In short cells of 17 wurtzites and PbTiO₃ the RPA's wall energies lay 3 to 14% over r²SCAN's, and its barriers within 9%. In AgI, CuI and CuBr its energies were 25 to 290% higher, and its barriers up to 41%. In nine fluorites its energies lay within 3%, but for the Pbca wall's, which were about 10 mJ/m² (35 to 71%) lower, and its barriers were up to 54% higher. In longer cells GaN's values moved by under 1%, and the energy and barrier of PbTiO₃'s 90° wall by 1.5 and 11%.", "series": ["Domain walls in MgSe, on its own relaxed lattice, changing the wall", "The 180° wall on (31-40), an IDB* with a kink every 3½ cells, whose step moves those kinks, in bulk MgSe that is strained across its polar axis, changing the biaxial strain", "The 180° wall on (31-40), an IDB* with a kink every 3½ cells, whose step moves those kinks, in crystals of the wurtzite family on their own lattices, changing the crystal"], "lab_check": "No measured barrier or binding energy was found, nor any directly measured wall energy, so those are unchecked. The main method met five of six marks on walls' structure and gap, which were set beforehand. At GaN's (10-10) wall one domain's Ga layers lie 7.5 pm along c from the other's N layers, against a measured 8 ± 1 (7% less), and the wall expands by 4.7 pm, against 0 ± 4, which is the miss (1.7% of the planes' spacing; Labat et al., doi:10.1021/acsnano.5b03857). That plane is lower than (11-20), as is seen. The gap there is unchanged within 0.4%, where luminescence suggests a fall of 0.55% (arXiv:1607.04036). That met its mark only barely, so small changes of a gap shouldn't be trusted. In GaN with 31% Sc, the steps between facing columns are 2% larger for the metals, and 15% smaller for N, than those imaged in a film that its authors modelled at that share (arXiv:2312.08645).", "wall_energy_mJ_per_m2": {"r²SCAN+rVV10": 92.8, "r²SCAN": 84.0, "PBEsol": 81.6, "LDA": 91.4, "HSE06": 78.1}, "barrier_to_one_step_mJ_per_m2": {"r²SCAN+rVV10": 46.5, "r²SCAN": 46.2, "PBEsol": 41.9, "LDA": 44.7, "HSE06": 44.9}, "agreement": "The methods agree on the sign of the wall's energy, and span 16% of the largest value. The methods agree on the sign of the barrier, and span 10% of the largest value.", "frame": "The wall lies in the xy plane, with the domain A above it and B below, and a step moves it upwards, so that B grows. From the non-polar parent, A's cations are shifted against its anions towards +x, and B's towards −x, and at a 90° wall both towards +z as well. A row is a line of atoms along x.", "in_r²SCAN+rVV10": {"single_domain": {"lattice_Å": {"a": 4.209, "c": 6.791}, "change_of_polarisation_as_the_wall_passes_by_Berry_phases_µC_per_cm2": 101.0}, "expansion_across_the_wall_pm": 8, "offset_of_A's_cation_lattice_from_B's_along_x_and_y_pm": [114, -1], "rows_across_the_wall": {"columns": "element, height above the wall (Å), shift along x (Å) from the middle of its three anions in the basal plane and the two along c", "rows": ["Mg -8.3 -0.823", "Mg -7.9 -0.823", "Mg -7.2 -0.823", "Mg -6.9 -0.822", "Mg -6.2 -0.826", "Mg -5.9 -0.821", "Mg -5.2 -0.828", "Mg -4.9 -0.824", "Mg -4.2 -0.827", "Mg -3.9 -0.817", "Mg -3.2 -0.820", "Mg -2.9 -0.810", "Mg -2.2 -0.728", "Mg -1.9 -0.811", "Mg -1.2 -0.730", "Mg -0.8 -0.716", "Mg -0.2 -0.721", "Mg 0.2 0.721", "Mg 0.8 0.716", "Mg 1.2 0.730", "Mg 1.9 0.811", "Mg 2.2 0.728", "Mg 2.9 0.810", "Mg 3.2 0.820", "Mg 3.9 0.818", "Mg 4.2 0.827", "Mg 4.9 0.824", "Mg 5.2 0.828", "Mg 5.9 0.821", "Mg 6.2 0.826", "Mg 6.9 0.822", "Mg 7.2 0.823", "Mg 7.9 0.823", "Mg 8.3 0.823", "Mg 8.9 0.823"]}, "bonds_and_charges": {"about": "An ion's neighbours are the counter-ions within 1.27 times the mean of its three shortest bonds.", "in_a_domain": {"Mg": {"ions_by_number_of_neighbours": {"4": 2}, "shortest_mean_longest_bond_Å": [2.565, 2.567, 2.573], "least_and_most_Bader_charge": [1.65, 1.65]}, "Se": {"least_and_most_Bader_charge": [-1.65, -1.65]}}, "within_2.9_Å_of_the_wall": {"Mg": {"ions_by_number_of_neighbours": {"4": 12}, "shortest_mean_longest_bond_Å": [2.542, 2.565, 2.594], "least_and_most_Bader_charge": [1.65, 1.66]}, "Se": {"least_and_most_Bader_charge": [-1.66, -1.65]}}, "the_same_at_the_top_of_the_step": {"Mg": {"ions_by_number_of_neighbours": {"3": 1, "4": 10}, "shortest_mean_longest_bond_Å": [2.517, 2.562, 2.627], "least_and_most_Bader_charge": [1.65, 1.66]}, "Se": {"least_and_most_Bader_charge": [-1.66, -1.65]}}}, "step": {"wall's_area_in_the_cell_Å2": 103.1, "images'_energies_meV": [0, 132, 298, 229, 134, 229, 298, 133, 0], "share_of_the_step's_dipole_by_formal_charges": [0.0, 0.11, 0.28, 0.39, 0.5, 0.6, 0.72, 0.89, 1.0], "furthest_move": "Mg, by 1.15 Å", "order": "The cell's 2 moving rows go one after another.", "field_that_would_tilt_every_image_below_the_start_to_first_order_MV_per_cm": 19.0}}, "in_r²SCAN": {"lattice_Å": {"a": 4.222, "c": 6.814}, "change_of_polarisation_as_the_wall_passes_by_Berry_phases_µC_per_cm2": 100.4}, "in_PBEsol": {"lattice_Å": {"a": 4.221, "c": 6.78}, "change_of_polarisation_as_the_wall_passes_by_Berry_phases_µC_per_cm2": 99.9}, "band_edges": {"about": "On the k-mesh, with the potentials lined up in the middles of the domains.", "r²SCAN+rVV10": {"gap_of_a_single_domain_eV": 3.334, "gap_of_the_cell_with_walls_eV": 3.282, "shifts_of_its_valence_and_conduction_edges_eV": [0.07, 0.02]}, "HSE06": {"gap_of_a_single_domain_eV": 3.616, "gap_of_the_cell_with_walls_eV": 3.569, "shifts_of_its_valence_and_conduction_edges_eV": [0.07, 0.02]}}, "structure_in_r²SCAN+rVV10": {"about": "The atoms within 5.5 Å of the plane where the domains were joined, in Å.", "cell": [[6.791, 0.0, 0.0], [0.0, 15.174, 0.0], [0.0, 8.741, 35.548]], "atoms": ["Mg 2.816 -1.296 -5.274", "Se 0.246 -1.287 -5.250", "Mg -0.575 7.476 -4.925", "Se 3.643 7.460 -4.931", "Mg 2.817 9.793 -4.256", "Se 0.245 9.806 -4.233", "Mg -0.571 3.395 -3.912", "Se 3.651 3.382 -3.935", "Mg 2.823 5.704 -3.246", "Se 0.255 5.725 -3.243", "Mg -0.571 -0.698 -2.883", "Se 3.652 -0.715 -2.920", "Mg 2.810 1.613 -2.296", "Se 0.218 1.638 -2.236", "Mg -0.572 10.395 -1.865", "Se 3.652 10.372 -1.900", "Mg 2.809 12.698 -1.272", "Se 0.218 12.727 -1.205", "Mg -0.577 6.345 -0.905", "Se 3.620 6.294 -0.893", "Mg 2.814 8.615 -0.241", "Se 0.223 8.649 -0.185", "Mg 0.571 2.223 0.242", "Se 3.163 2.189 0.186", "Mg 3.963 4.493 0.906", "Se -0.235 4.544 0.894", "Mg 0.576 13.314 1.274", "Se 3.167 13.286 1.207", "Mg 3.957 0.443 1.867", "Se -0.266 0.467 1.902", "Mg 0.575 9.226 2.297", "Se 3.168 9.201 2.237", "Mg 3.956 11.536 2.887", "Se -0.267 11.554 2.922", "Mg 0.562 5.134 3.246", "Se 3.131 5.114 3.243", "Mg 3.957 7.444 3.912", "Se -0.266 7.457 3.935", "Mg 0.568 1.045 4.258", "Se 3.140 1.032 4.236", "Mg 3.961 3.362 4.926", "Se -0.258 3.378 4.930", "Mg 0.569 12.134 5.277", "Se 3.140 12.125 5.253"]}, "run_times": ["r²SCAN+rVV10 relaxation of the unit cell in our DFT code, with starts or steps proposed by the learned potential PET-MAD, and its Berry phases (4 atoms): 45 s on 8 vCPUs (AMD EPYC).", "r²SCAN+rVV10 relaxations and elastic bands of a clean wall in our DFT code, with starts or steps proposed by the learned potential PET-MAD (140 atoms): 3,088 s on 16 vCPUs (Intel Xeon).", "r²SCAN+rVV10 single points in our DFT code, with a search for lower electronic states (140 atoms): 188 s on 16 vCPUs (AMD EPYC).", "LDA relaxation of the unit cell in our DFT code, with starts or steps proposed by the learned potential PET-MAD, and its Berry phases (4 atoms): 45 s on 8 vCPUs (Intel Xeon).", "LDA single points in our DFT code, with a search for lower electronic states (140 atoms): 460 s on 16 vCPUs (Intel Xeon Platinum 8488C).", "HSE06 relaxation of the unit cell in our DFT code, with starts or steps proposed by the learned potential PET-MAD (4 atoms): 87 s on 8 vCPUs (Intel Xeon).", "HSE06 single points in our DFT code, with a search for lower electronic states (140 atoms): 6,673 s on 16 vCPUs (AMD EPYC 9755).", "r²SCAN relaxation of the unit cell in our DFT code, with starts or steps proposed by the learned potential PET-MAD, and its Berry phases (4 atoms): 87 s on 8 vCPUs (Intel Xeon).", "r²SCAN relaxations and elastic bands of a clean wall in our DFT code, with starts or steps proposed by the learned potential PET-MAD (140 atoms): 1,324 s on 16 vCPUs (AMD EPYC).", "r²SCAN single points in our DFT code, with a search for lower electronic states (140 atoms): 304 s on 16 vCPUs (Intel Xeon).", "PBEsol relaxation of the unit cell in our DFT code, with starts or steps proposed by the learned potential PET-MAD, and its Berry phases (4 atoms): 66 s on 8 vCPUs (Intel Xeon).", "PBEsol relaxations and elastic bands of a clean wall in our DFT code, with starts or steps proposed by the learned potential PET-MAD (140 atoms): 2,214 s on 16 vCPUs (AMD EPYC).", "PBEsol single points in our DFT code, with a search for lower electronic states (140 atoms): 126 s on 16 vCPUs (AMD EPYC)."]}